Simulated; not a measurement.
{"formula": "TiP4O12", "space_group": "C2/c", "property": "electric field gradients and quadrupole couplings", "method": {"name": "r²SCAN", "program": "dft", "known_error": "In our tests on 74 crystals, 83 quadrupole couplings of various elements lay typically 10% from the measured ones, and within 25% four times in five, though small ones can be far off."}, "notes": ["The gradients are for atoms at rest. Vzz is the tensor's principal value of largest size. A coupling is the size of eQVzz/h, for the isotope's tabulated quadrupole moment Q (Stone, IAEA, INDC(NDS)-0833, 2021). A site's number counts its element's sites in the structure's order.", "The remaining notes are on the crystal's structure and ground state.", "The gap in r²SCAN is typically 20 to 30% too narrow, by our tests."], "caution": "Some of these results are doubtful; see the notes after them.", "structure": {"cell": {"a": 11.85, "b": 8.28, "c": 10.081, "beta": 119.85}, "sites": [["Ti", "4e", 0, 0.0497, 0.25], ["P", "8f", 0.0015, 0.258, 0.9749], ["P", "8f", 0.2004, 0.4863, 0.1915], ["O", "8f", 0.0257, 0.2142, 0.3991], ["O", "8f", 0.0328, 0.1207, 0.9029], ["O", "8f", 0.1134, 0.3536, 0.657], ["O", "8f", 0.118, 0.3826, 0.0366], ["O", "8f", 0.1811, 0.0393, 0.317], ["O", "8f", 0.2175, 0.4082, 0.3294]], "relaxed_in": "r²SCAN", "starting_structure": "a calculated one from the Materials Project"}, "values": {"sites": {"Ti": {"Vzz_1e21_V_per_m2": -3.34, "asymmetry": 0.14, "Vzz_axis": "towards a neighbouring O", "isotope": "49Ti", "quadrupole_coupling_size_MHz": 19.9, "highest_NQR_line_MHz": 4.26}, "P1": {"Vzz_1e21_V_per_m2": -4.36, "asymmetry": 0.9}, "P2": {"Vzz_1e21_V_per_m2": -8.14, "asymmetry": 0.59}, "O1": {"Vzz_1e21_V_per_m2": 9.64, "asymmetry": 0.2, "isotope": "17O", "quadrupole_coupling_size_MHz": 5.97, "highest_NQR_line_MHz": 1.78}, "O2": {"Vzz_1e21_V_per_m2": 10.1, "asymmetry": 0.02, "isotope": "17O", "quadrupole_coupling_size_MHz": 6.28, "highest_NQR_line_MHz": 1.88}, "O3": {"Vzz_1e21_V_per_m2": 14.5, "asymmetry": 0.32, "isotope": "17O", "quadrupole_coupling_size_MHz": 8.99, "highest_NQR_line_MHz": 2.64}, "O4": {"Vzz_1e21_V_per_m2": 13.9, "asymmetry": 0.26, "isotope": "17O", "quadrupole_coupling_size_MHz": 8.59, "highest_NQR_line_MHz": 2.55}, "O5": {"Vzz_1e21_V_per_m2": 9.71, "asymmetry": 0.05, "isotope": "17O", "quadrupole_coupling_size_MHz": 6.01, "highest_NQR_line_MHz": 1.8}, "O6": {"Vzz_1e21_V_per_m2": 6.87, "asymmetry": 0.07, "isotope": "17O", "quadrupole_coupling_size_MHz": 4.25, "highest_NQR_line_MHz": 1.27}}}, "ground_state": {"method": "r²SCAN", "program": "dft", "energy_above_hull_meV_per_atom": 23, "magnetic_order": "none"}, "notes_on_the_results": {"notes": ["Where the asymmetry is near 1, Vzz's sign and axis say little.", "The remaining notes are on the crystal's structure and ground state.", "Another structure of this formula, one from the Materials Project in space group Pbcn, lies 5 meV per atom below the crystal."]}, "run_times": {"this_property": ["r²SCAN single point with electric field gradients (34 atoms, 100 k-points): 16 s on 16 vCPUs (AMD EPYC)."]}}